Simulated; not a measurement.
{"material": "amorphous SiO₂/largely crystalline HfO₂ with an oxide layer of Ce, at 10.9×10¹⁴ cations/cm²", "family": "thinner and thicker dipole layers between amorphous silica and largely crystalline hafnia", "design": {"dopant": "Ce", "codopant": null, "share": 50, "cations": 12}, "added_cations_1e14_per_cm2": {"Ce": 10.88}, "method": "Learned potentials made this structure. NEP89 quenched the two films, and PET-MAD relaxed them, and then, with every mass set to 25 u, melted the middle of the stack at 5000 K, held it at 3200 K for 4.5 ps, cooled it to 1400 K in 9 ps and then to 100 K, and relaxed it. r²SCAN at 500 eV (PAW, Γ point, dipole correction) then relaxed it for up to 12 steps, towards 0.12 eV/Å. Atoms tagged 0 stayed where the potentials put them, and those tagged 2 moved as one body. The undoped stacks' and crystalline oxides' values were calculated beforehand in the DFT code, with the same PAW files. A threshold shift is the vacuum step of a blank, which is the same stack with a layer of HfO₂, less this stack's. The blank's layer has as many cations as this one. What HSE06 adds to the blank is taken from a blank with eight. No cell was tested for whether bonds still join the silica to the hafnia.", "check_against_measurements": "At this dose the method failed its check. With La, Al and Y, mean shifts from the blank were 0.37 V off, where predicting no shift gives 0.29, though the three came out in the measured order. From the stack with no layer, which wasn't the check's zero, they were 0.20 V off. The measured values were interpolated or scaled from other doses, and the other elements and quantities are unchecked at this one. No measured shift was compared for Ce.", "limits": "There is no silicon channel, gate metal or fixed charge, and the layer was put at the interface by hand. The potentials have no explicit long-range electrostatics. PET-MAD's energies favour large dipoles more than r²SCAN's do, so it probably exaggerates differences between layers. The slab's free faces can set its gap. The melt's height is fixed by an assumed volume for each oxide, which the added thickness mostly repeats.", "note": "This is one small glass. Its step scatters from glass to glass by 0.6 to 1.2 V, depending on the layer, so only the mean of many is a prediction. A state's shares are as the DFT code divides it among the atoms, and another division would give other shares.", "zero_of_the_shifts": "The blank only adds HfO₂ to HfO₂, which should shift nothing, yet its vacuum step lies 0.41 ± 0.05 V from that of the stack with no layer, for an unknown cause. So the zero of these shifts is unsure by about that much, and those from the blank were mostly more negative than the measured ones.", "threshold_shift_of_all_cells_V": {"mean": -0.742, "standard_error": 0.063, "cells": 125, "mean_from_the_stack_with_no_layer": -0.341}, "r2SCAN": {"vacuum_step_hafnia_less_silica_eV": -0.967, "slab_gap_eV": 1.509, "highest_filled_state_shares": {"O": 0.95, "Si": 0.0, "Hf": 0.04, "Ce": 0.01}, "lowest_empty_state_shares": {"O": 0.03, "Si": 0.0, "Hf": 0.0, "Ce": 0.97}, "threshold_shift_V": -0.892, "largest_force_left_eV_per_angstrom": 0.113, "dopants": {"Ce": {"effective_coordination_number": 5.15, "oxygen_bond_angstrom": 2.236, "share_of_its_oxygens_on_Si": 0.24, "share_of_its_oxygens_on_Hf": 0.63}}, "Si_O_Si_bridges": 41, "oxygens_on_one_Si": 14, "O_O_bonds": 0}, "structure_from_the_learned_potentials": {"cell_angstrom": [10.5, 10.5, 31.0], "elements": "O Si O O O O Si O O O Si O O Si O O Si Si Si O O Si O O O Si Si O Si O O O Si O O Si Si O O Si O Si O Si O O O O Si Si O O Si O O Si O O Si O O O O O O O Si O O O Si O O O Hf O O O O O Hf O O Hf O O Hf O O O Hf O O O Hf O O O Hf O Hf O O O O O O O O O O O Hf O O Hf Hf Hf O O Hf O O Hf Hf Hf Hf Hf Hf Hf O O O Hf Hf Hf O O O O O O Hf O O Ce O Ce O Ce Ce O O O Ce O O O Ce Ce O O O O Ce O O O O Ce O O Ce O O O O Ce O Ce", "tags": "010010001011001101110100101100110100100110001000000100100001011101101111112212221112112212212112212111222112122222112122222121222111111121111212111111111111111111111111111111111111", "positions_angstrom": [[7.891, 5.193, 6.472], [9.33, 1.754, 10.474], [6.822, 0.282, 8.201], [1.609, 0.13, 8.152], [1.636, 1.556, 10.506], [0.536, 1.276, 6.03], [8.693, 3.921, 7.136], [8.406, 7.182, 8.173], [10.13, 10.019, 14.672], [0.491, 7.145, 8.065], [9.061, 4.601, 10.237], [7.762, 1.867, 10.031], [2.058, 3.404, 5.522], [9.74, 7.282, 9.112], [9.828, 6.03, 10.214], [6.794, 8.585, 10.056], [4.563, 2.6, 8.41], [0.787, 10.026, 13.554], [4.616, 9.814, 18.983], [7.591, 4.721, 10.906], [5.439, 8.671, 7.905], [9.454, 9.327, 11.522], [3.94, 5.146, 5.383], [1.858, 6.798, 5.792], [2.865, 5.671, 10.369], [4.308, 0.776, 6.082], [6.021, 5.12, 10.818], [0.347, 9.07, 12.311], [6.03, 9.64, 9.055], [7.02, 7.79, 5.999], [6.952, 8.473, 21.702], [6.033, 6.535, 11.652], [7.302, 1.797, 8.468], [9.646, 8.608, 10.058], [4.41, 7.724, 5.637], [0.564, 7.515, 6.469], [6.937, 8.728, 13.485], [9.622, 7.086, 5.841], [4.414, 2.258, 5.333], [2.102, 1.754, 12.058], [9.355, 0.463, 11.412], [1.221, 1.483, 8.954], [6.127, 2.892, 8.508], [3.434, 6.524, 6.119], [5.265, 4.151, 11.872], [3.928, 3.719, 7.456], [5.436, 10.142, 5.724], [4.317, 1.161, 7.673], [8.194, 6.815, 6.592], [3.628, 3.622, 5.867], [8.135, 2.38, 7.184], [0.98, 1.093, 13.051], [0.884, 2.815, 6.451], [3.536, 6.479, 7.729], [10.083, 1.439, 9.085], [1.424, 10.497, 6.53], [8.848, 4.271, 8.696], [2.868, 0.084, 5.794], [5.616, 8.594, 6.288], [4.52, 1.141, 16.049], [0.703, 9.109, 6.211], [9.274, 2.458, 18.017], [3.509, 1.078, 12.375], [5.114, 10.435, 10.096], [10.112, 3.799, 6.362], [4.005, 2.587, 9.899], [3.917, 6.333, 9.329], [1.507, 2.741, 7.967], [5.332, 5.439, 9.394], [1.604, 5.477, 14.007], [5.639, 8.028, 11.073], [4.306, 7.735, 10.164], [3.486, 3.228, 20.899], [5.514, 9.366, 17.698], [10.114, 0.578, 24.138], [8.366, 9.962, 23.851], [9.999, 0.569, 22.048], [6.614, 9.64, 25.662], [8.365, 7.238, 23.659], [8.362, 1.988, 23.651], [1.787, 8.101, 18.395], [4.426, 4.296, 18.311], [1.553, 8.712, 20.241], [4.863, 8.492, 25.24], [3.135, 6.446, 21.845], [6.643, 0.751, 22.029], [1.363, 8.494, 25.243], [1.362, 4.715, 23.853], [1.744, 1.404, 19.17], [4.863, 9.963, 23.848], [8.363, 3.239, 25.237], [4.673, 8.807, 20.23], [8.364, 4.713, 23.851], [8.578, 8.303, 16.707], [8.274, 10.022, 21.224], [3.114, 1.947, 25.607], [3.118, 7.198, 25.616], [6.61, 5.935, 22.131], [6.613, 5.827, 24.142], [6.39, 3.011, 20.434], [3.189, 5.101, 19.988], [1.239, 5.942, 20.157], [4.861, 4.714, 23.852], [6.61, 7.199, 25.61], [6.612, 1.947, 25.605], [8.339, 4.856, 20.251], [7.08, 7.263, 14.167], [4.86, 7.239, 23.656], [5.098, 5.85, 20.176], [4.861, 1.988, 23.651], [10.11, 1.946, 25.61], [1.363, 9.964, 23.85], [3.113, 0.578, 24.136], [1.36, 7.241, 23.661], [10.044, 6.004, 22.102], [8.289, 6.839, 21.41], [8.365, 8.491, 25.242], [7.282, 1.542, 18.702], [3.112, 9.64, 25.663], [1.36, 1.991, 23.653], [4.862, 3.239, 25.237], [10.115, 9.638, 25.666], [10.111, 7.196, 25.619], [5.155, 7.348, 21.519], [10.113, 5.829, 24.145], [1.057, 7.334, 21.546], [1.362, 3.241, 25.239], [6.615, 0.576, 24.135], [3.112, 5.829, 24.144], [6.288, 1.228, 15.154], [3.258, 0.72, 21.968], [1.88, 3.979, 18.719], [9.601, 8.407, 21.252], [7.118, 8.222, 17.997], [6.58, 5.049, 18.914], [4.902, 1.841, 21.378], [6.612, 4.387, 25.665], [7.441, 7.022, 19.528], [0.038, 4.469, 16.462], [0.275, 6.808, 17.84], [8.502, 1.41, 20.254], [10.112, 4.386, 25.667], [8.42, 3.524, 16.416], [3.111, 4.387, 25.667], [3.14, 6.607, 18.513], [1.37, 1.593, 21.14], [7.713, 9.847, 19.21], [1.081, 3.315, 14.938], [0.939, 9.392, 17.028], [9.685, 6.626, 16.062], [10.041, 0.45, 16.592], [2.21, 9.506, 14.089], [6.747, 3.288, 15.171], [2.871, 3.835, 16.097], [3.983, 5.834, 16.629], [9.678, 2.276, 15.282], [10.43, 3.28, 20.893], [5.618, 8.854, 12.465], [3.122, 9.854, 15.937], [8.389, 3.07, 21.57], [3.151, 9.818, 18.278], [1.631, 1.434, 16.213], [2.121, 3.292, 12.597], [3.067, 7.782, 16.267], [6.625, 5.167, 13.928], [8.587, 5.099, 14.877], [8.432, 5.26, 17.612], [9.727, 3.281, 10.978], [5.997, 6.421, 17.407], [2.978, 5.33, 12.579], [8.226, 8.865, 12.459], [7.59, 1.011, 16.718], [5.307, 1.655, 11.428], [5.092, 0.872, 19.411], [6.814, 3.304, 17.844], [6.699, 9.832, 14.616], [6.341, 1.584, 13.152], [3.125, 2.433, 17.775], [4.591, 5.541, 14.326], [10.347, 4.598, 18.912]]}, "structure_after_r2SCAN": {"cell_angstrom": [10.5, 10.5, 31.0], "elements": "O Si O O O O Si O O O Si O O Si O O Si Si Si O O Si O O O Si Si O Si O O O Si O O Si Si O O Si O Si O Si O O O O Si Si O O Si O O Si O O Si O O O O O O O Si O O O Si O O O Hf O O O O O Hf O O Hf O O Hf O O O Hf O O O Hf O O O Hf O Hf O O O O O O O O O O O Hf O O Hf Hf Hf O O Hf O O Hf Hf Hf Hf Hf Hf Hf O O O Hf Hf Hf O O O O O O Hf O O Ce O Ce O Ce Ce O O O Ce O O O Ce Ce O O O O Ce O O O O Ce O O Ce O O O O Ce O Ce", "tags": "010010001011001101110100101100110100100110001000000100100001011101101111112212221112112212212112212111222112122222112122222121222111111121111212111111111111111111111111111111111111", "positions_angstrom": [[7.891, 5.193, 6.472], [9.344, 1.768, 10.482], [6.822, 0.282, 8.201], [1.609, 0.13, 8.152], [1.693, 1.539, 10.484], [0.536, 1.276, 6.03], [8.693, 3.921, 7.136], [8.406, 7.182, 8.173], [10.296, 10.015, 14.611], [0.491, 7.145, 8.065], [9.086, 4.602, 10.229], [7.78, 1.877, 10.024], [2.058, 3.404, 5.522], [9.74, 7.282, 9.112], [9.825, 6.043, 10.221], [6.821, 8.59, 10.036], [4.563, 2.6, 8.41], [0.92, 10.027, 13.467], [4.97, 9.796, 18.781], [7.618, 4.703, 10.913], [5.439, 8.671, 7.905], [9.517, 9.346, 11.478], [3.94, 5.146, 5.383], [1.858, 6.798, 5.792], [2.923, 5.65, 10.345], [4.308, 0.776, 6.082], [6.059, 5.142, 10.774], [0.433, 9.101, 12.216], [6.03, 9.64, 9.055], [7.02, 7.79, 5.999], [7.33, 8.467, 21.523], [6.094, 6.545, 11.613], [7.302, 1.797, 8.468], [9.666, 8.635, 10.012], [4.41, 7.724, 5.637], [0.564, 7.515, 6.469], [7.035, 8.706, 13.44], [9.622, 7.086, 5.841], [4.414, 2.258, 5.333], [2.232, 1.775, 11.996], [9.378, 0.482, 11.424], [1.221, 1.483, 8.954], [6.127, 2.892, 8.508], [3.434, 6.524, 6.119], [5.296, 4.174, 11.814], [3.928, 3.719, 7.456], [5.436, 10.142, 5.724], [4.317, 1.161, 7.673], [8.194, 6.815, 6.592], [3.628, 3.622, 5.867], [8.135, 2.38, 7.184], [1.13, 1.101, 13.006], [0.884, 2.815, 6.451], [3.536, 6.479, 7.729], [10.091, 1.447, 9.096], [1.424, 10.497, 6.53], [8.848, 4.271, 8.696], [2.868, 0.084, 5.794], [5.616, 8.594, 6.288], [4.784, 1.155, 15.936], [0.703, 9.109, 6.211], [9.668, 2.464, 17.839], [3.636, 1.124, 12.374], [5.125, 10.42, 10.108], [10.112, 3.799, 6.362], [4.024, 2.599, 9.902], [3.952, 6.34, 9.308], [1.507, 2.741, 7.967], [5.383, 5.471, 9.35], [1.784, 5.512, 13.966], [5.672, 8.037, 11.057], [4.325, 7.728, 10.178], [3.847, 3.161, 20.7], [5.86, 9.361, 17.492], [10.503, 0.562, 23.958], [8.755, 9.946, 23.671], [10.388, 0.546, 21.863], [7.003, 9.624, 25.482], [8.754, 7.222, 23.479], [8.751, 1.972, 23.471], [2.16, 8.084, 18.195], [4.809, 4.269, 18.156], [1.94, 8.639, 20.057], [5.252, 8.476, 25.06], [3.52, 6.416, 21.671], [7.024, 0.733, 21.843], [1.752, 8.478, 25.063], [1.752, 4.699, 23.673], [2.049, 1.41, 18.978], [5.252, 9.947, 23.668], [8.752, 3.223, 25.057], [5.053, 8.769, 20.009], [8.753, 4.697, 23.671], [8.918, 8.252, 16.566], [8.651, 9.992, 21.037], [3.504, 1.931, 25.427], [3.507, 7.182, 25.436], [7.001, 5.916, 21.947], [7.002, 5.811, 23.962], [6.759, 2.95, 20.277], [3.564, 5.06, 19.847], [1.611, 5.829, 20.04], [5.25, 4.698, 23.672], [6.999, 7.183, 25.43], [7.002, 1.931, 25.425], [8.711, 4.831, 20.056], [7.182, 7.244, 14.111], [5.249, 7.223, 23.476], [5.466, 5.807, 20.029], [5.25, 1.972, 23.471], [10.499, 1.93, 25.43], [1.752, 9.948, 23.67], [3.502, 0.562, 23.956], [1.749, 7.225, 23.481], [10.41, 5.977, 21.922], [8.673, 6.826, 21.235], [8.754, 8.475, 25.062], [7.56, 1.527, 18.61], [3.501, 9.624, 25.483], [1.749, 1.975, 23.473], [5.251, 3.223, 25.057], [10.504, 9.622, 25.486], [10.5, 7.18, 25.439], [5.544, 7.327, 21.34], [10.502, 5.813, 23.965], [1.452, 7.269, 21.368], [1.751, 3.225, 25.059], [7.004, 0.56, 23.955], [3.501, 5.813, 23.964], [6.544, 1.255, 15.067], [3.641, 0.681, 21.786], [2.28, 3.991, 18.506], [9.976, 8.391, 21.025], [7.436, 8.194, 17.825], [6.925, 5.06, 18.744], [5.267, 1.794, 21.242], [7.002, 4.371, 25.485], [7.779, 7.008, 19.361], [0.358, 4.435, 16.307], [0.688, 6.746, 17.68], [8.884, 1.397, 20.067], [10.502, 4.37, 25.487], [8.734, 3.526, 16.263], [3.5, 4.371, 25.487], [3.502, 6.584, 18.404], [1.722, 1.549, 20.988], [8.058, 9.84, 19.023], [1.389, 3.254, 14.823], [1.243, 9.4, 16.902], [10.052, 6.589, 15.907], [10.308, 0.484, 16.532], [2.331, 9.432, 13.955], [6.98, 3.337, 15.116], [3.2, 3.791, 15.941], [4.259, 5.798, 16.508], [9.954, 2.266, 15.131], [10.79, 3.243, 20.725], [5.68, 8.835, 12.465], [3.325, 9.871, 15.758], [8.753, 3.066, 21.403], [3.495, 9.861, 18.102], [1.931, 1.385, 16.054], [2.242, 3.326, 12.503], [3.31, 7.788, 16.198], [6.872, 5.13, 13.812], [8.854, 5.088, 14.705], [8.797, 5.285, 17.42], [9.752, 3.292, 10.981], [6.319, 6.404, 17.238], [3.161, 5.36, 12.534], [8.305, 8.84, 12.403], [7.89, 1.057, 16.585], [5.415, 1.696, 11.385], [5.455, 0.849, 19.228], [7.205, 3.302, 17.731], [6.839, 9.842, 14.544], [6.537, 1.686, 13.084], [3.486, 2.388, 17.655], [4.808, 5.538, 14.236], [10.72, 4.536, 18.752]]}, "run_times": ["melt and quench of 2 cells with the learned potential PET-MAD, 64 runs (180 atoms): 2,544 to 5,465 s each on 4 vCPUs (AMD EPYC, Intel Xeon).", "r²SCAN relaxation, 127 runs (180 atoms): 558 to 12,392 s each on 16 vCPUs (AMD EPYC, Intel Xeon).", "HSE06 single point, 4 runs (180 atoms): 775 to 987 s each on 16 vCPUs (AMD EPYC, Intel Xeon)."]}